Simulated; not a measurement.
{"formula": "C12H9ClMnN8", "space_group": "P-1", "property": "Bader charges", "method": {"name": "r²SCAN+rVV10, with Bader's analysis of the density", "program": "our DFT code", "known_error": "In our tests on over 100 crystals, our DFT code's and VASP's mean charges of an element differed by 0.01 e in the median, and by about 0.3 e at most, in perchlorates, where our DFT code's match a calculation with all the electrons."}, "notes": ["Sites are numbered by element in the order of the structure's list, and are given only where an element's atoms differ by 0.05 e or more.", "A Bader charge is not an oxidation state: in a salt it's usually smaller, and in an alloy it also counts how the atoms share the space.", "Our own script averages the atoms' charges, and gives any maximum of the density on a bond between two like atoms of a non-metal or metalloid to those atoms.", "The remaining notes are on the crystal's structure and ground state.", "r²SCAN makes azides too stable beside N₂. So an azide can seem stable though the real one would release energy by giving off N₂.", "Without a U, the gap in r²SCAN+rVV10 of a compound with moments on an open d shell can be several times too narrow.", "r²SCAN+rVV10 can choose the wrong magnetic order, or give one to a crystal that really has none."], "values": {"mean_charges_e": {"Mn": 1.53, "C": 0.18, "N": -0.54, "H": 0.1, "Cl": -0.25}, "charges_of_unlike_sites_e": {"C1": 0.53, "C2": -0.02, "C3": 0.68, "C4": 0.56, "C5": -0.02, "C6": -0.02, "C7": 0.39, "C8": -0.02, "C9": -0.02, "C10": 0.02, "C11": 0.02, "C12": 0.03, "N1": -1.34, "N2": -0.48, "N3": -0.23, "N4": -0.1, "N5": -1.33, "N6": -0.29, "N7": -0.31, "N8": -0.22}, "mean_basin_volumes_Å3": {"Mn": 10.2, "C": 10.2, "N": 14.4, "H": 6.0, "Cl": 31.3}}, "structure": {"cell": {"a": 7.851, "b": 9.488, "c": 9.789, "alpha": 72.31, "beta": 78.78, "gamma": 80.06}, "sites": [["Mn", "2i", 0.1526, 0.0727, 0.0482], ["C", "2i", -0.0009, 0.2542, 0.2623], ["C", "2i", 0.0793, 0.7061, 0.6119], ["C", "2i", 0.1098, 0.3526, 0.1511], ["C", "2i", 0.1299, 0.9621, 0.663], ["C", "2i", 0.1876, 0.8007, 0.5091], ["C", "2i", 0.2153, 0.9297, 0.5356], ["C", "2i", 0.286, 0.4205, 0.9248], ["C", "2i", 0.3123, 0.5607, 0.9319], ["C", "2i", 0.3688, 0.3733, 0.8036], ["C", "2i", 0.4209, 0.6487, 0.8225], ["C", "2i", 0.4802, 0.4592, 0.6951], ["C", "2i", 0.4945, 0.4035, 0.2946], ["N", "2i", 0.0245, 0.8731, 0.762], ["N", "2i", 0.045, 0.8615, 0.0969], ["N", "2i", 0.0628, 0.7501, 0.1943], ["N", "2i", 0.0801, 0.6421, 0.2877], ["N", "2i", 0.1812, 0.3216, 0.0319], ["N", "2i", 0.349, 0.0002, 0.191], ["N", "2i", 0.3459, 0.0191, 0.876], ["N", "2i", 0.5012, 0.9906, 0.1549], ["H", "2i", 0.0541, 0.6037, 0.5962], ["H", "2i", 0.1266, 0.4533, 0.1763], ["H", "2i", 0.1466, 0.0625, 0.687], ["H", "2i", 0.248, 0.7757, 0.4085], ["H", "2i", 0.2489, 0.6038, 0.022], ["H", "2i", 0.2983, 1.006, 0.457], ["H", "2i", 0.3444, 0.2676, 0.7952], ["H", "2i", 0.4382, 0.7574, 0.828], ["H", "2i", 0.454, 0.5795, 0.397], ["Cl", "2i", 0.3581, 0.2947, 0.4325]], "relaxed_in": "r²SCAN+rVV10", "starting_structure": "a measured one from the Crystallography Open Database"}, "ground_state": {"method": "r²SCAN+rVV10", "program": "our DFT code", "energy_above_hull_meV_per_atom": 337, "magnetic_order": "antiferromagnetic"}, "notes_on_the_results": {"notes": ["The remaining notes are on the crystal's structure and ground state.", "Its volume ends 7% smaller than in the measured structure from which it began. The calculation leaves out thermal and zero-point expansion."]}, "run_times": {"this_property": ["Our DFT code, r²SCAN+rVV10 single point with Bader charges (124 atoms, 32 k-points, spin-polarised): 7.6 min on 16 vCPUs (AMD EPYC)."]}}